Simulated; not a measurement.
{"material": "amorphous SiO₂/largely crystalline HfO₂ with an oxide layer of 75% Lu and 25% Sn", "family": "dipole layers between amorphous silica and largely crystalline hafnia", "design": {"dopant": "Sn", "codopant": "Lu", "share": 75}, "added_cations_1e14_per_cm2": {"Lu": 5.44, "Sn": 1.81}, "method": "Learned potentials made this structure. NEP89 quenched the two films, and PET-MAD relaxed them, and then, with every mass set to 25 u, melted the middle of the stack at 5000 K, held it at 3200 K for 4.5 ps, cooled it to 1400 K in 9 ps and then to 100 K, and relaxed it. r²SCAN at 500 eV (PAW, Γ point, dipole correction) then relaxed it for up to 12 steps, towards 0.12 eV/Å. Atoms tagged 0 stayed where the potentials put them, and those tagged 2 moved as one body. The undoped stacks' and crystalline oxides' values were calculated beforehand in the DFT code, with the same PAW files. A threshold shift is the vacuum step of a blank, which is the same stack with a layer of HfO₂, less this stack's.", "check_against_measurements": "This method missed its check: for six elements, differences between mean shifts were 0.32 V off, where 0.25 was allowed and predicting no change gives 0.44. That supports a large change's direction, and not its size. The other quantities are unchecked. No measured shift was compared for Lu. No measured shift was compared for Sn.", "limits": "There is no silicon channel, gate metal or fixed charge, and the layer was put at the interface by hand. The potentials have no explicit long-range electrostatics. PET-MAD's energies favour large dipoles more than r²SCAN's do, so it probably exaggerates differences between layers. The slab's free faces can set its gap. The melt's height is fixed by an assumed volume for each oxide, which the added thickness mostly repeats.", "note": "This is one small glass. Its step scatters from glass to glass by 0.6 to 1.2 V, depending on the layer, so only the mean of many is a prediction. A state's shares are as the DFT code divides it among the atoms, and another division would give other shares.", "zero_of_the_shifts": "The blank only adds HfO₂ to HfO₂, which should shift nothing, yet its vacuum step lies 0.26 ± 0.05 V from that of the stack with no layer, for an unknown cause. So the zero of these shifts is unsure by about that much, and those from the blank were mostly more negative than the measured ones.", "threshold_shift_of_all_cells_V": {"mean": -0.332, "standard_error": 0.072, "cells": 120, "mean_from_the_stack_with_no_layer": -0.061}, "left_out_of_the_mean_because": "the gap was under 0.2 eV", "r2SCAN": {"vacuum_step_hafnia_less_silica_eV": -1.521, "slab_gap_eV": 0.034, "highest_filled_state_shares": {"Si": 0.01, "O": 0.93, "Hf": 0.01, "Lu": 0.05, "Sn": 0.0}, "lowest_empty_state_shares": {"Si": 0.0, "O": 0.96, "Hf": 0.03, "Lu": 0.01, "Sn": 0.0}, "threshold_shift_V": -0.411, "largest_force_left_eV_per_angstrom": 0.097, "dopants": {"Lu": {"effective_coordination_number": 5.39, "oxygen_bond_angstrom": 2.213, "share_of_its_oxygens_on_Si": 0.69, "share_of_its_oxygens_on_Hf": 0.46}, "Sn": {"effective_coordination_number": 3.59, "oxygen_bond_angstrom": 2.064, "share_of_its_oxygens_on_Si": 0.62, "share_of_its_oxygens_on_Hf": 0.25}}, "Si_O_Si_bridges": 37, "oxygens_on_one_Si": 22, "O_O_bonds": 0}, "structure_from_the_learned_potentials": {"cell_angstrom": [10.5, 10.5, 29.0], "elements": "Si O O O O Si Si O O O Si O Si O O Si Si O Si Si O O O O O O O Si O O Si O O O O O O O Si O Si Si O O Si O Si O O O O Si O O O O Si O O O Si O O Si O O Si O O Si Si Si O Hf Hf O O O O O O O O Hf O Hf O O O O O Hf O Hf O Hf O O O O O Hf Hf O O Hf Hf O O O O O Hf Hf O O O O Hf Hf O O O O Hf Hf O O O O Hf Hf O O Hf Hf O Hf Hf O O O Hf O O O Lu Lu Sn O O Lu O O O O O O O Lu Sn O O Lu Lu", "tags": "000001011011011100101010101100101100001101100101011011011110000110100100221222121111112221212121122121112212111222111122122112111222222112212211111111111111111111111", "positions_angstrom": [[2.89, 8.423, 5.79], [7.888, 6.806, 6.139], [8.286, 2.009, 7.117], [9.665, 8.575, 5.642], [4.387, 8.602, 5.215], [9.506, 7.476, 14.674], [6.776, 9.222, 8.672], [4.099, 3.523, 9.73], [4.114, 5.247, 13.737], [8.072, 8.752, 7.808], [9.798, 10.244, 14.582], [9.866, 3.687, 12.785], [1.938, 3.24, 6.857], [7.163, 10.333, 9.864], [5.002, 5.238, 16.411], [8.794, 5.442, 9.929], [1.843, 8.073, 8.331], [3.144, 2.26, 6.378], [5.217, 6.546, 17.344], [1.388, 6.0, 6.332], [5.862, 1.994, 10.537], [4.971, 0.527, 5.625], [0.356, 0.905, 14.329], [1.742, 9.541, 5.433], [9.016, 3.874, 10.304], [8.966, 5.626, 8.327], [7.268, 5.791, 10.388], [7.404, 10.487, 16.537], [0.643, 9.047, 7.79], [0.4, 2.81, 6.553], [0.606, 0.939, 10.042], [2.182, 4.626, 6.094], [2.547, 6.996, 12.411], [7.056, 3.614, 18.245], [7.006, 9.18, 5.38], [5.868, 2.868, 6.07], [1.496, 6.551, 7.864], [10.315, 5.756, 6.035], [4.076, 6.638, 12.96], [5.08, 6.684, 11.638], [8.16, 8.385, 6.214], [6.803, 0.868, 11.182], [6.051, 0.208, 12.463], [10.125, 0.452, 6.163], [8.85, 5.644, 6.703], [2.166, 1.508, 9.994], [0.329, 9.528, 6.252], [2.204, 8.037, 9.86], [4.987, 1.571, 8.129], [0.03, 1.872, 11.213], [10.417, 8.797, 15.104], [9.874, 1.693, 7.134], [7.945, 7.798, 14.844], [6.146, 7.979, 9.522], [2.157, 7.042, 5.355], [6.687, 6.459, 18.075], [6.431, 7.091, 10.851], [9.837, 6.427, 10.692], [0.421, 9.918, 10.622], [5.635, 9.435, 7.545], [4.702, 1.822, 6.536], [6.578, 3.609, 8.431], [3.113, 8.473, 7.407], [9.288, 2.84, 11.543], [8.914, 9.819, 13.248], [1.97, 3.516, 8.442], [2.508, 3.166, 9.932], [10.328, 1.296, 8.619], [8.047, 4.34, 6.239], [5.399, 2.733, 9.21], [7.188, 3.207, 6.961], [5.518, 9.542, 5.932], [3.51, 2.143, 21.957], [0.01, 0.673, 23.35], [3.568, 10.199, 19.47], [7.006, 2.142, 21.962], [5.255, 4.63, 23.727], [5.261, 7.071, 23.778], [5.245, 8.918, 20.094], [5.262, 9.88, 23.723], [3.36, 10.18, 14.919], [8.906, 3.484, 20.118], [8.658, 8.737, 20.082], [0.854, 5.3, 16.232], [1.171, 4.891, 14.267], [0.034, 4.952, 19.63], [0.007, 4.671, 21.77], [0.004, 7.394, 21.965], [0.015, 9.922, 21.766], [1.816, 0.789, 19.806], [1.762, 9.877, 23.721], [3.439, 8.491, 15.817], [3.507, 4.671, 21.772], [3.677, 5.064, 19.754], [0.008, 2.145, 21.964], [5.245, 2.459, 18.172], [1.889, 8.781, 20.125], [3.508, 7.392, 21.968], [8.756, 4.63, 23.726], [3.559, 3.73, 18.243], [7.012, 7.39, 21.959], [8.78, 2.376, 18.439], [1.815, 7.572, 18.475], [1.626, 3.474, 20.06], [1.762, 1.818, 23.774], [3.511, 0.672, 23.349], [1.842, 2.372, 18.356], [8.754, 7.075, 23.785], [6.29, 10.328, 15.373], [9.699, 6.216, 15.664], [0.105, 8.835, 18.226], [3.514, 9.917, 21.767], [7.008, 5.924, 23.354], [8.756, 3.26, 22.252], [5.33, 5.986, 20.264], [7.361, 8.019, 11.813], [8.762, 6.01, 19.697], [10.057, 7.179, 13.153], [7.007, 0.675, 23.353], [8.758, 8.51, 22.25], [4.557, 7.911, 13.879], [1.756, 4.627, 23.726], [8.762, 9.883, 23.718], [3.842, 6.589, 18.306], [6.95, 5.043, 19.689], [1.757, 8.508, 22.25], [2.005, 3.478, 16.18], [8.629, 0.798, 19.71], [1.833, 6.045, 19.886], [5.256, 1.823, 23.78], [5.257, 3.262, 22.252], [5.261, 8.508, 22.251], [1.752, 7.069, 23.78], [7.009, 9.92, 21.769], [0.003, 5.923, 23.356], [6.953, 9.965, 19.655], [0.22, 6.313, 18.037], [1.759, 3.26, 22.25], [3.505, 5.922, 23.357], [5.03, 2.495, 16.014], [8.756, 1.823, 23.779], [7.009, 4.668, 21.771], [0.015, 10.265, 19.587], [5.26, 3.467, 20.1], [7.178, 1.326, 17.443], [0.042, 1.293, 18.127], [6.62, 8.885, 13.737], [1.206, 2.728, 13.855], [3.87, 4.002, 15.316], [3.044, 9.116, 17.764], [8.073, 1.758, 11.692], [4.731, 1.074, 14.402], [7.455, 9.314, 17.697], [5.444, 0.828, 19.426], [8.82, 0.216, 15.803], [1.872, 3.994, 11.141], [5.176, 7.911, 16.479], [2.086, 6.937, 16.279], [3.486, 1.231, 18.016], [8.788, 7.533, 18.174], [2.587, 9.047, 11.53], [10.444, 3.817, 17.878], [3.327, 2.595, 13.879], [9.449, 8.517, 11.618], [0.79, 5.531, 12.251]]}, "structure_after_r2SCAN": {"cell_angstrom": [10.5, 10.5, 29.0], "elements": "Si O O O O Si Si O O O Si O Si O O Si Si O Si Si O O O O O O O Si O O Si O O O O O O O Si O Si Si O O Si O Si O O O O Si O O O O Si O O O Si O O Si O O Si O O Si Si Si O Hf Hf O O O O O O O O Hf O Hf O O O O O Hf O Hf O Hf O O O O O Hf Hf O O Hf Hf O O O O O Hf Hf O O O O Hf Hf O O O O Hf Hf O O O O Hf Hf O O Hf Hf O Hf Hf O O O Hf O O O Lu Lu Sn O O Lu O O O O O O O Lu Sn O O Lu Lu", "tags": "000001011011011100101010101100101100001101100101011011011110000110100100221222121111112221212121122121112212111222111122122112111222222112212211111111111111111111111", "positions_angstrom": [[2.89, 8.423, 5.79], [7.888, 6.806, 6.139], [8.286, 2.009, 7.117], [9.665, 8.575, 5.642], [4.387, 8.602, 5.215], [9.96, 7.761, 14.485], [6.776, 9.222, 8.672], [4.163, 3.532, 9.709], [4.252, 5.296, 13.551], [8.072, 8.752, 7.808], [10.242, 10.469, 14.164], [9.98, 3.826, 12.6], [1.938, 3.24, 6.857], [7.269, 10.33, 9.822], [5.796, 5.403, 15.863], [8.827, 5.407, 9.892], [1.843, 8.073, 8.331], [3.144, 2.26, 6.378], [6.001, 6.685, 16.82], [1.388, 6.0, 6.332], [5.905, 1.95, 10.525], [4.971, 0.527, 5.625], [0.847, 1.03, 13.767], [1.742, 9.541, 5.433], [9.097, 3.833, 10.148], [8.966, 5.626, 8.327], [7.319, 5.723, 10.39], [8.026, 10.639, 16.185], [0.643, 9.047, 7.79], [0.4, 2.81, 6.553], [0.682, 0.964, 9.978], [2.182, 4.626, 6.094], [2.65, 7.06, 12.324], [7.861, 3.775, 17.742], [7.006, 9.18, 5.38], [5.868, 2.868, 6.07], [1.496, 6.551, 7.864], [10.315, 5.756, 6.035], [4.182, 6.66, 12.749], [5.095, 6.606, 11.406], [8.16, 8.385, 6.214], [6.95, 0.876, 11.101], [6.286, 0.16, 12.39], [10.125, 0.452, 6.163], [8.85, 5.644, 6.703], [2.26, 1.492, 9.941], [0.329, 9.528, 6.252], [2.164, 8.006, 9.872], [4.987, 1.571, 8.129], [0.156, 1.933, 11.151], [10.888, 9.081, 14.787], [9.874, 1.693, 7.134], [8.417, 8.063, 14.764], [6.208, 7.967, 9.505], [2.157, 7.042, 5.355], [7.436, 6.591, 17.617], [6.509, 7.051, 10.798], [9.87, 6.414, 10.616], [0.532, 9.952, 10.537], [5.635, 9.435, 7.545], [4.702, 1.822, 6.536], [6.578, 3.609, 8.431], [3.113, 8.473, 7.407], [9.387, 2.897, 11.44], [9.236, 9.938, 12.973], [1.97, 3.516, 8.442], [2.599, 3.137, 9.869], [10.328, 1.296, 8.619], [8.047, 4.34, 6.239], [5.444, 2.712, 9.201], [7.188, 3.207, 6.961], [5.518, 9.542, 5.932], [4.334, 2.363, 21.512], [0.834, 0.892, 22.905], [4.334, 10.372, 19.101], [7.83, 2.362, 21.516], [6.079, 4.85, 23.281], [6.085, 7.291, 23.332], [6.088, 9.103, 19.605], [6.086, 10.099, 23.278], [3.884, 10.276, 14.591], [9.66, 3.705, 19.662], [9.473, 9.004, 19.637], [1.376, 5.43, 15.904], [1.384, 4.839, 14.013], [0.781, 5.15, 19.231], [0.831, 4.89, 21.324], [0.828, 7.614, 21.519], [0.839, 10.141, 21.32], [2.613, 0.999, 19.404], [2.586, 10.096, 23.276], [3.998, 8.595, 15.481], [4.331, 4.891, 21.326], [4.363, 5.233, 19.28], [0.832, 2.365, 21.518], [6.058, 2.579, 17.78], [2.675, 9.005, 19.709], [4.332, 7.611, 21.522], [9.58, 4.85, 23.28], [4.468, 3.872, 17.84], [7.836, 7.609, 21.513], [9.574, 2.582, 17.979], [2.541, 7.766, 18.1], [2.458, 3.724, 19.55], [2.586, 2.038, 23.328], [4.335, 0.892, 22.903], [2.675, 2.513, 17.924], [9.578, 7.294, 23.339], [6.803, 10.52, 15.157], [10.252, 6.615, 15.579], [0.899, 9.036, 17.802], [4.338, 10.136, 21.321], [7.832, 6.144, 22.908], [9.58, 3.48, 21.807], [6.106, 6.126, 19.809], [7.443, 7.945, 11.796], [9.526, 6.239, 19.292], [10.336, 7.351, 12.958], [7.831, 0.894, 22.907], [9.582, 8.73, 21.804], [4.796, 7.911, 13.597], [2.58, 4.846, 23.28], [9.586, 10.103, 23.272], [4.656, 6.699, 17.834], [7.815, 5.192, 19.19], [2.581, 8.727, 21.804], [2.716, 3.837, 16.132], [9.482, 1.05, 19.315], [2.623, 6.267, 19.507], [6.08, 2.043, 23.334], [6.081, 3.482, 21.806], [6.085, 8.728, 21.805], [2.576, 7.288, 23.334], [7.832, 10.14, 21.323], [0.827, 6.142, 22.91], [7.832, 10.274, 19.209], [0.984, 6.495, 17.725], [2.583, 3.48, 21.804], [4.329, 6.142, 22.912], [5.746, 2.661, 15.678], [9.58, 2.042, 23.334], [7.833, 4.887, 21.325], [0.815, 10.467, 19.168], [6.146, 3.726, 19.686], [7.822, 1.349, 17.287], [0.864, 1.516, 17.687], [6.839, 8.841, 13.723], [1.634, 2.832, 13.145], [4.461, 4.11, 15.119], [3.841, 9.245, 17.414], [8.178, 1.817, 11.605], [5.231, 1.208, 14.108], [8.221, 9.444, 17.293], [6.162, 1.075, 19.286], [9.364, 0.597, 15.409], [2.021, 3.917, 11.16], [5.878, 8.04, 15.923], [2.68, 7.082, 15.91], [4.312, 1.361, 17.612], [9.564, 7.706, 17.69], [2.66, 9.112, 11.45], [10.972, 4.079, 17.424], [3.734, 2.693, 13.764], [9.517, 8.55, 11.382], [0.87, 5.654, 12.077]]}, "run_times": ["melt and quench of 2 cells with the learned potential PET-MAD, 64 runs (165 atoms): 3,863 to 7,156 s each on 4 vCPUs (AMD EPYC).", "r²SCAN relaxation, 128 runs (165 atoms): 141 to 1,082 s each on 16 vCPUs (AMD EPYC, Intel Xeon).", "HSE06 single point, 4 runs (165 atoms): 471 to 678 s each on 16 vCPUs (AMD EPYC)."]}